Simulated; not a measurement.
{"formula": "LuVO4", "space_group": "I4_1/amd", "property": "each d shell's own U and V, and the gap and moments with them", "method": {"name": "linear response for U and V in r²SCAN, starting from the crystal as relaxed in r²SCAN", "program": "dft", "settings": {"element": "V"}, "run_in": "r²SCAN+U+V", "as_run": ["The DFT code calculated U and V by linear response in r²SCAN, without spin and with no atom moved, and repeated that until they were self-consistent."], "by_quantity": ["band gap: r²SCAN with its own U and V"], "in_general": "U, the repulsion within a d shell, and V, that with the ligands' p shells, come from their occupations' response to shifted levels, self-consistently in r²SCAN, on the ground state's structure and magnetic order. A U belongs to its functional and orbitals, here the 2+ ions'. Gaps missed measured ones by 0.4 eV on average in chlorides, bromides and chalcogenides, and 1 in oxides. MnF₂'s is over 3 eV too narrow. The DFT code calculates the states, their responses and each U and V. Our own scripts take means, gaps and orbitals' shares from its outputs, and the middle of any V that it gives only as a range.", "caveats": ["U and V are calculated, but the orbitals on which they act were chosen here partly for giving gaps nearer to some measured ones, perhaps including this crystal's."]}, "notes": ["The DFT code calculated U and V by linear response in r²SCAN, without spin and with no atom moved, and repeated that until they were self-consistent."], "structure": {"origin_choice": 2, "cell": {"a": 7.016, "c": 6.215}, "sites": [["Lu", "4a", 0, 0.75, 0.125], ["V", "4b", 0, 0.25, 0.375], ["O", "16h", 0, 0.0631, 0.1996]], "relaxed_in": "r²SCAN", "starting_structure": "a measured one from the Crystallography Open Database"}, "values": {"mean_U_by_linear_response_in_r²SCAN_in_eV": 6.25, "mean_V_to_the_ligands_by_linear_response_in_r²SCAN_in_eV": 1.19, "band_gap_by_r²SCAN+U+V_in_eV": 4.2, "band_gap_by_r²SCAN+U_with_its_own_U_and_no_V_in_eV": 3.8, "largest_moment_of_an_atom_by_r²SCAN+U+V_in_μB": 0}, "notes_on_the_results": {"notes": ["U: V 6.25 eV. V: V–O 1.19 eV at 1.71 Å.", "Raising the d levels of one V atom drives electrons out of its shell at 0.433 per eV with the potential held, and at 0.122 once the other electrons have responded. U is roughly the difference of those two rates' reciprocals.", "Occupations of the natural d orbitals, out of 1: V, 3.02 electrons, 0.35 × 2, 0.33, 0.25, 0.23 of each spin.", "Band gap: U and V give 4.20 eV, the same U alone gives 3.80 eV, and plain r²SCAN gives 3.32 eV.", "Within 0.3 eV of the k-mesh's band edges, the valence band is 92% O p, and the conduction band 73% V d, 4% O p and 22% other orbitals. Here d is counted on the 2+ ions' orbitals, and the other orbitals are all the rest, such as s bands and the other cations' empty shells."]}, "run_times": {"this_calculation": ["r²SCAN+U+V self-consistent Hubbard parameters by DFPT with ground states and bands (12 atoms, 2×2×2 k-mesh, 16-point q-mesh): 3.9 min on 16 vCPUs (Intel Xeon)."]}}